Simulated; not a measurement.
{"formula": "CsNaTe", "space_group": "P4/nmm", "property": "point defect", "of": {"defect": "interstitial Cs"}, "method": {"name": "HSE06 supercell at one k-point, with the atoms held where r²SCAN+rVV10 left them after a search in PBEsol, and corrected for its size", "program": "VASP 6.6.1, with our DFT code for the band gap and the permittivities, and pydefect 0.10.1 for the correction"}, "notes": ["Charges from +1 to −1 were calculated, in a supercell of 48 atoms whose images lie 13.6 Å apart. There, at one mean-value k-point, away from Γ, VASP relaxed six defect structures with PBEsol, and then, with r²SCAN+rVV10, the best at each charge that the defect held. A relaxation stops, often at its first step in the second functional, once it is predicted to gain under 4 meV more in the first or 8 meV in the second, and that gain is counted. One that runs out of steps may have up to 50 meV left. The size correction (after Kumagai and Oba) uses a static permittivity of 7.3 to 7.6 by axis.", "Only its likeliest places were calculated, so a lower one may have been missed. Only the nearest neighbours are listed, so longer bonds may be left out.", "The remaining notes are on the crystal's structure and ground state.", "The gap in r²SCAN+rVV10 is typically 20 to 30% too narrow, by our tests.", "With spin–orbit coupling a gap in r²SCAN+rVV10 is usually too narrow, so it needn't be nearer the real one than the gap without."], "caution": "Some of these results are doubtful; see the notes after them.", "structure": {"origin_choice": 2, "cell": {"a": 5.278, "c": 8.508}, "sites": [["Cs", "2c", 0.25, 0.25, 0.3449], ["Na", "2a", 0.75, 0.25, 0], ["Te", "2c", 0.25, 0.25, 0.7998]], "relaxed_in": "r²SCAN+rVV10", "starting_structure": "a calculated one from the Materials Project"}, "values": {"host_band_gap_eV": 2.9, "stable_charges": [1, 0], "transition_levels": [{"charges": "+1/0", "above_valence_band_eV": 2.84, "below_conduction_band_eV": 0.06, "kind": "shallow donor"}]}, "ground_state": {"method": "r²SCAN+rVV10", "program": "our DFT code", "energy_above_hull_meV_per_atom": 0, "magnetic_order": "none"}, "notes_on_the_results": {"notes": ["VASP then ran HSE06 on two of the defect's structures and on the perfect cell, with the atoms held. Those are the states that were stable in r²SCAN or might become so, and the hybrid hasn't tested any other charge. The valence-band top is the perfect cell's highest level, moved by r²SCAN's step from its k-point to the true top, and the gap of 2.9 eV is HSE06's by our DFT code. These values leave out spin–orbit coupling, which narrows the ground state's gap by 0.25 eV.", "As the Fermi level rises through the gap, the defect's charge goes from +1 to 0. (+1/0) is shallow: no deeper state of its electron was found, and a hydrogen-like model with a calculated band mass of 0.25 free-electron masses binds it by roughly 0.061 eV. No negative state was found to be stable in the gap.", "Counting from the valence-band top, the study from r²SCAN+rVV10's energies, in the same gap, has (+1/0) shallow, about 0.061 eV from the conduction-band bottom by a hydrogen-like model.", "At a charge of +1, it has 4 Cs at 3.50 Å, 4 Te at 3.59 Å and 2 Na at 4.22 Å.", "In HSE06 some of the charge is in a band at a charge of 0, so that state is left out.", "These further numbers aren't settled. A state at a charge of 0 isn't counted, since some of the charge is in a band. If it is counted, then by HSE06's own states, at +1 and 0, (+1/0) lies 0.13 eV inside the conduction band. The energy of so spread an electron depends on the cell. At its one k-point, the perfect crystal's lowest empty level lies 0.45 eV above the conduction-band bottom, and the electron gains up to 0.07 eV by exchange with itself.", "A shallow level's depth isn't the hybrid's own, since the model takes its mass and permittivity from the study in r²SCAN. HSE06 often makes so wide a gap too narrow, by a few tenths of an eV or, in the widest, by over 2 eV, so levels may lie further from one edge or both than is given, and one just inside the true gap may be missed.", "The remaining notes are on the crystal's structure and ground state.", "Learned potentials relaxed some other structures of this formula and put them higher, and DFT didn't calculate them, so one may still be lower."], "on_the_method": {"known_error": "This sort of defect wasn't checked systematically, but donors' levels deeper than 0.1 eV were 0.3 eV from measured ones on average, and anion vacancies' 0.5 eV."}}, "run_times": {"this_property": ["Our DFT code, r²SCAN single point, 2 runs (6 atoms): 7 s (36 k-points) and 8 s (150 k-points) on 4 vCPUs (AMD EPYC).", "Our DFT code, r²SCAN single point with band energies, 2 runs (6 atoms, 36 k-points): 8 s (bands at 12 k-points) and 12 s (bands at 46 k-points) on 4 vCPUs (AMD EPYC).", "Our DFT code, HSE06 single point with band energies (6 atoms, 75 k-points, bands at 2 k-points): 43 s on 16 vCPUs (Intel Xeon).", "Our DFT code, r²SCAN single point with band energies (6 atoms, 72 k-points, bands at 4 k-points): 13 s on 4 vCPUs (Intel Xeon).", "Our DFT code, r²SCAN DFPT Γ-point phonons, permittivity and Born charges with their ground state (6 atoms, 64 k-points, further k-points of its own for the field's response): 15 s on 16 vCPUs (AMD EPYC).", "pydefect, finite-size charge corrections, 7 runs: 2 to 4 s each on 4 vCPUs, summing to 18 s.", "Its runs, timed or not, include those on the perfect crystal, and the semilocal search for the defect's structures."]}}